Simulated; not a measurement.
{"formula": "AgUBr6", "space_group": "P-31m", "property": "magnetic ground state among collinear orders", "method": {"name": "r²SCAN+rVV10", "program": "dft", "known_error": "On compounds of Ce, Yb and the actinides in our tests, it told rightly whether a magnet has a net moment or is an antiferromagnet in 29 of 41, and gave moments to 30 of 43 that have no magnetic order. Its competing phases and elements may have used any of our builds. Put on one zero, their energies agreed within 0.13 meV per atom in nine of ten, but about one magnetic run in fifty ended in another state."}, "notes": ["The moments are spins alone, and a site's is that within a sphere whose radius is about 0.4 of its atom's shortest bond.", "The values with spin–orbit coupling rest on a further run, with no atom moved and the spins started along c. All the others leave it out. A small change in an actinide's spin doesn't show that the coupling matters little.", "A partly filled 5f shell has several states in r²SCAN, and a calculation can end in one that is up to 0.1 eV per atom above the lowest, with another gap and another ranking of the magnetic orders.", "The moments on uranium are the spins alone, without the orbital moment, which opposes the spin and is usually as large or larger. The real moments on uranium, and their order, may be quite different, or they may vanish.", "r²SCAN puts the filled 5f levels of uranium too high and the empty ones too low, so the real gap may be much wider than r²SCAN's, as it was by 1.5 to 2 eV in our tests of three dioxides.", "With spin–orbit coupling a gap in r²SCAN+rVV10 is usually too narrow, so it needn't be nearer the real one than the gap without."], "caution": "Some of these results are doubtful; see the notes after them.", "values": {"magnetic_order": "ferromagnetic", "kind_of_order_is_decided_in_this_method": false, "net_moment_μB_per_formula_unit": 1.0, "magnetisation_T": 0.045, "site_moments_μB": {"U": 1.21, "Br": -0.05}, "with_spin_orbit": {"sizes_of_spin_moments_μB": {"U": 1.1}, "net_spin_moment_μB_per_formula_unit": 0.94}, "without_it_on_the_same_k_points": {"sizes_of_spin_moments_μB": {"U": 1.21}, "net_spin_moment_μB_per_formula_unit": 1.0}, "list_of_orders": [{"order": "spins opposed in 2/3 of the U–U pairs at 6.69 Å and none at 6.75 Å", "energy_meV_per_magnetic_atom": -0.4}, {"order": "spins opposed in none of the U–U pairs at 6.69 Å and all at 6.75 Å", "energy_meV_per_magnetic_atom": -0.2}, {"order": "spins opposed in 2/3 of the U–U pairs at 6.69 Å and all at 6.75 Å", "energy_meV_per_magnetic_atom": 0.0}, {"order": "parallel spins", "energy_meV_per_magnetic_atom": 0}]}, "structure": {"cell": {"a": 6.693, "c": 6.749}, "sites": [["Ag", "1a", 0, 0, 0], ["U", "1b", 0, 0, 0.5], ["Br", "6k", 0.3275, 0, 0.2666]], "relaxed_in": "r²SCAN+rVV10", "starting_structure": "a guess, made by putting other elements into another crystal's structure, and relaxing or resizing it with learned potentials"}, "ground_state": {"method": "r²SCAN+rVV10", "program": "dft", "energy_above_hull_meV_per_atom": 5}, "notes_on_the_results": {"notes": ["By their coarse meshes of k-points, the list's energies can be several meV off.", "The lowest orders that were compared lie within 1 meV per magnetic atom of each other, so in this method the crystal would order only below about 10 K, if at all, unless other pairs of spins couple more strongly.", "The crystal's relaxation began in space group C2 with 8 atoms in the primitive cell, and ended within 0.03 Å of the higher symmetry of space group P-31m.", "The crystal lies 5 meV per atom above another structure of this formula, one from Alexandria in space group C2/m.", "The magnetic order is undecided, since the lowest states are too close to rank with confidence. One of them has opposed spins and no net moment, and the values are for another.", "No state is clearly lower than this one, of those found from nine collinear starts. The list's distances and energies, per U, are from rougher runs with fewer k-points, on the structure relaxed from parallel spins. With the two compared states relaxed and with the full k-points, the best other state lies 0.3 meV per U lower. That is so slight that parallel spins are shown by convention. In the rougher runs, an opposed order at −0.2 meV per U has a gap in r²SCAN+rVV10 that is 0.09 eV wider than parallel spins'. The list leaves out the state without moments, which lies at +669."]}}